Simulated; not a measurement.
{"formula": "NiGeTeO6", "space_group": "P-31c", "property": "phonon spectrum", "method": {"name": "harmonic phonons by finite displacements in r²SCAN+U", "program": "The DFT code for the forces and phonopy 4.13 for the interpolation, with our own scripts for the force constants and sums", "known_error": "In our tests of r²SCAN on magnetic insulators, mostly with a U, the highest optical frequency at Γ, without any longitudinal shift, was typically 1% from the measured one and at worst 35% (17 crystals), and the entropy, which lacks the spins' part, up to 22% too low (4)."}, "notes": ["The force constants are from frozen waves at 4 distinct wavevectors, on a superlattice that is at least 9 Å across.", "The LO–TO splitting is from Born charges and ε∞ found by perturbation theory with PBEsol+U, on the crystal as relaxed in PBEsol+U, with a U of 6.2 eV on Ni, so the longitudinal modes and the highest frequency are less sure than the rest.", "On a superlattice under 10 Å across the displacements may be off by 5% or more, since it has few of the long waves on which they rest.", "The sums over the modes are given whether or not the crystal survives to each temperature, and leave out anharmonicity, thermal expansion and the spins' part.", "An instability between the calculated wavevectors could be missed, as could a weak one to a uniform strain.", "The Debye temperature is that of a Debye spectrum with the same mean frequency, and can lie far from the usual one, which rests on the sound waves.", "The dispersion's lines are in the reciprocal axes of the conventional cell, and run from Γ up to the wave that doubles the primitive cell. A point with * is interpolated, which is least sure for the lowest branches, and can make a real mode imaginary. At ζ = 0 the longitudinal modes have their shift for that direction. On a superlattice under 10 Å across, a low mode with * can be off by half or more, as one was in our test of HfVGe.", "The values leave out spin–orbit coupling.", "The remaining notes are on the crystal's structure and ground state.", "In our tests on oxides of divalent Mn or Ni, the gap in r²SCAN with a U was mostly too narrow, by up to 1.8 eV.", "r²SCAN+U can choose the wrong magnetic order, or give one to a crystal that really has none."], "structure": {"cell": {"a": 4.97, "c": 8.908}, "sites": [["Ni", "2b", 0, 0, 0], ["Ge", "2c", "1/3", "2/3", 0.25], ["Te", "2d", "2/3", "1/3", 0.25], ["O", "12i", 0.005, 0.3579, 0.1335]], "relaxed_in": "r²SCAN+U (U = 2.4 eV on Ni)", "starting_structure": "a calculated one from the Alexandria database"}, "values": {"has_imaginary_modes": false, "highest_frequency_cm-1": 745, "optical_frequencies_at_gamma_cm-1": [89, 89, 143, 160, 167, 174, 174, 190, 201, 201, 217, 262, 262, 309, 309, 317, 350, 350, 356, 364, 364, 367, 367, 378, 378, 397, 431, 489, 489, 494, 494, 549, 549, 554, 567, 567, 582, 610, 610, 626, 626, 650, 654, 661, 702, 702, 703, 707, 713, 713, 744], "frequencies_at_zone_boundary_cm-1": {"A": [58, 58, 58, 58, 100, 100, 159, 159, 190, 190, 190, 190, 231, 231, 283, 283, 283, 283, 332, 332, 359, 359, 359, 359, 374, 374, 374, 374, 418, 418, 491, 491, 491, 491, 558, 558, 558, 558, 592, 592, 617, 617, 617, 617, 659, 659, 704, 704, 708, 708, 708, 708, 741, 741], "M": [113, 115, 124, 125, 135, 159, 161, 168, 172, 183, 184, 205, 220, 237, 259, 273, 276, 276, 287, 314, 330, 333, 337, 340, 358, 383, 387, 397, 432, 461, 501, 511, 511, 516, 528, 546, 561, 566, 601, 615, 623, 630, 638, 647, 658, 667, 676, 681, 700, 704, 713, 721, 730, 732], "L": [117, 117, 123, 123, 143, 143, 175, 175, 178, 178, 186, 186, 230, 230, 255, 255, 284, 284, 302, 302, 330, 330, 341, 341, 370, 370, 390, 390, 447, 447, 508, 508, 509, 509, 538, 538, 568, 568, 603, 603, 626, 626, 641, 641, 670, 670, 678, 678, 700, 700, 717, 717, 730, 730]}, "dispersion_cm-1": {"(ζ, 0, 0)": {"ζ = 0": [0, 0, 0, 89, 89, 143, 160, 167, 174, 174, 189, 201, 206, 217, 262, 262, 309, 309, 317, 350, 356, 364, 364, 367, 367, 378, 378, 397, 398, 431, 489, 489, 494, 503, 549, 554, 567, 567, 582, 610, 610, 626, 626, 650, 654, 661, 679, 702, 702, 703, 707, 713, 744, 744], "ζ = 1/4*": [64, 76, 107, 128, 138, 141, 152, 165, 177, 184, 190, 190, 195, 206, 261, 272, 286, 304, 306, 334, 339, 349, 351, 361, 365, 373, 389, 400, 426, 436, 501, 502, 509, 513, 532, 537, 565, 578, 579, 616, 620, 626, 632, 651, 651, 670, 681, 693, 696, 703, 709, 712, 738, 739], "ζ = 1/2": [113, 115, 124, 125, 135, 159, 161, 168, 172, 183, 184, 205, 220, 237, 259, 273, 276, 276, 287, 314, 330, 333, 337, 340, 358, 383, 387, 397, 432, 461, 501, 511, 511, 516, 528, 546, 561, 566, 601, 615, 623, 630, 638, 647, 658, 667, 676, 681, 700, 704, 713, 721, 730, 732]}, "(ζ, ζ, 0)": {"ζ = 0": [0, 0, 0, 89, 89, 143, 160, 167, 174, 174, 189, 201, 206, 217, 262, 262, 309, 309, 317, 350, 356, 364, 364, 367, 367, 378, 378, 397, 398, 431, 489, 489, 494, 503, 549, 554, 567, 567, 582, 610, 610, 626, 626, 650, 654, 661, 679, 702, 702, 703, 707, 713, 744, 744], "ζ = 1/3*": [128, 128, 142, 143, 143, 145, 161, 161, 171, 173, 197, 197, 232, 232, 253, 257, 257, 283, 313, 313, 325, 325, 345, 356, 362, 362, 378, 378, 439, 462, 496, 508, 524, 524, 544, 544, 549, 556, 603, 603, 628, 628, 641, 658, 658, 669, 678, 678, 700, 700, 718, 718, 728, 731], "ζ = 1/2": [113, 115, 124, 125, 135, 159, 161, 168, 172, 183, 184, 205, 220, 237, 259, 273, 276, 276, 287, 314, 330, 333, 337, 340, 358, 383, 387, 397, 432, 461, 501, 511, 511, 516, 528, 546, 561, 566, 601, 615, 623, 630, 638, 647, 658, 667, 676, 681, 700, 704, 713, 721, 730, 732]}, "(0, 0, ζ)": {"ζ = 0": [0, 0, 0, 89, 89, 143, 160, 167, 174, 174, 201, 201, 217, 233, 262, 262, 309, 309, 317, 350, 350, 356, 364, 364, 367, 367, 378, 378, 397, 431, 489, 489, 494, 494, 549, 549, 567, 567, 582, 603, 610, 610, 626, 626, 654, 661, 702, 702, 703, 707, 713, 713, 725, 744], "ζ = 1/4*": [30, 30, 53, 80, 80, 135, 155, 165, 179, 179, 198, 198, 224, 234, 268, 268, 300, 300, 321, 347, 354, 354, 362, 362, 369, 369, 377, 377, 405, 427, 490, 490, 493, 493, 552, 552, 564, 564, 585, 600, 612, 612, 623, 623, 656, 661, 703, 704, 704, 706, 712, 712, 732, 744], "ζ = 1/2": [58, 58, 58, 58, 100, 100, 159, 159, 190, 190, 190, 190, 231, 231, 283, 283, 283, 283, 332, 332, 359, 359, 359, 359, 374, 374, 374, 374, 418, 418, 491, 491, 491, 491, 558, 558, 558, 558, 592, 592, 617, 617, 617, 617, 659, 659, 704, 704, 708, 708, 708, 708, 741, 741]}}, "density_of_states": {"bin_width_cm-1": 40, "percent_of_modes": [0, 1, 4, 7, 11, 3, 4, 6, 8, 7, 2, 2, 7, 5, 5, 8, 7, 10, 4]}, "mean_frequency_cm-1": 420, "mean_frequency_by_element_cm-1": {"Ni": 187, "Ge": 286, "Te": 263, "O": 507}, "debye_temperature_of_the_mean_frequency_K": 805, "widest_gap_cm-1": 23, "branch_groups": [{"branches": 30, "range_cm-1": [0, 466], "kinetic_energy_percent": {"O": 46, "Ni": 20, "Ge": 17, "Te": 17}}, {"branches": 24, "range_cm-1": [489, 745], "kinetic_energy_percent": {"O": 92}}], "zero_point_energy_meV_per_atom": 78.1, "vibrational_free_energy_meV_per_atom": {"50 K": 78, "100 K": 77, "200 K": 71, "298 K": 58, "600 K": -15, "1000 K": -166}, "vibrational_entropy_J_per_K_mol_atoms": {"50 K": 0.6, "100 K": 3.1, "200 K": 9.5, "298 K": 15.6, "600 K": 29.9, "1000 K": 41.9}, "isochoric_heat_capacity_J_per_K_mol_atoms": {"50 K": 1.8, "100 K": 5.8, "200 K": 13.0, "298 K": 17.5, "600 K": 22.6, "1000 K": 24.0}, "isochoric_specific_heat_at_298_K_J_per_g_K": 0.445, "mean_on_site_force_constant_N_per_m": {"Ni": 133, "Ge": 449, "Te": 780, "O": 269}, "rms_displacement_along_one_axis_at_298_K_Å": {"Ni": 0.069, "Ge": 0.058, "Te": 0.053, "O": 0.069}, "rms_displacement_along_one_axis_at_0_K_Å": {"Ni": 0.041, "Ge": 0.033, "Te": 0.028, "O": 0.05}, "rms_displacement_by_axis_at_298_K_Å": {"Ni": {"c": 0.071, "perpendicular to c": 0.069}, "Ge": {"c": 0.067, "perpendicular to c": 0.053}, "Te": {"c": 0.06, "perpendicular to c": 0.049}, "O": {"c": 0.072, "perpendicular to c": 0.067}}}, "ground_state": {"method": "r²SCAN+U", "program": "dft", "energy_above_hull_meV_per_atom": 18, "magnetic_order": "antiferromagnetic"}, "notes_on_the_results": {"notes": ["The optical frequencies at Γ are without the shift of the longitudinal modes, which takes none above the highest.", "The zone's boundary is listed only where a wave doubles the cell. The softest mode there has 39% of its kinetic energy on Te, 27% on O, 22% on Ge and 12% on Ni, and moves the atoms mostly perpendicular to c.", "The forces are those of its calculated antiferromagnetic order at 0 K."]}, "run_times": {"this_property": ["r²SCAN+U single point (18 atoms, 96 k-points, spin-polarised): 25 s on 4 vCPUs (AMD EPYC).", "r²SCAN+U single point, 47 runs (spin-polarised): from 16 s (18 atoms, 96 k-points) to 62 s (36 atoms, 48 k-points) on 16 vCPUs (AMD EPYC), summing to 34 min.", "PBEsol+U single point (18 atoms, 75 k-points, spin-polarised): 11 s on 4 vCPUs (AMD EPYC).", "PBEsol+U single point (18 atoms, 320 k-points, spin-polarised): 10 s on 16 vCPUs (AMD EPYC).", "PBEsol+U relaxation (18 atoms, 75 k-points, spin-polarised, 6 steps): 9 s on 16 vCPUs (AMD EPYC).", "PBEsol+U single point with band energies, 2 runs (18 atoms, 320 k-points, spin-polarised): 14 s (bands at 10 k-points) and 16 s (bands at 71 k-points) on 16 vCPUs (AMD EPYC).", "PBEsol+U DFPT permittivity and Born charges with their ground state (18 atoms, 75 k-points, further k-points of its own for the field's response, spin-polarised): 49 s on 16 vCPUs (AMD EPYC).", "phonopy, phonon spectrum and thermal properties from given force constants (18 atoms): 6 s on 4 vCPUs (AMD EPYC).", "phonopy, phonon density of states from given force constants (18 atoms): 4 s on 4 vCPUs (AMD EPYC).", "phonopy, phonon dispersion from given force constants (18 atoms): 2 s on 4 vCPUs (AMD EPYC).", "Together these used 9.7 vCPU-hours."]}}